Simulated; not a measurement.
{"formula": "NiAu2AlO6", "space_group": "C2/c", "property": "Bader charges", "method": {"name": "r²SCAN+U (U = 2.4 eV on Ni), with Bader's analysis of the density", "program": "our DFT code", "known_error": "In our tests on over 100 crystals, our DFT code's and VASP's mean charges of an element differed by 0.01 e in the median, and by about 0.3 e at most, in perchlorates, where our DFT code's match a calculation with all the electrons."}, "notes": ["Sites are numbered by element in the order of the structure's list, and are given only where an element's atoms differ by 0.05 e or more.", "A Bader charge is not an oxidation state: in a salt it's usually smaller, and in an alloy it also counts how the atoms share the space.", "Our own script averages the atoms' charges, and gives any maximum of the density on a bond between two like atoms of a non-metal or metalloid to those atoms.", "The values leave out spin–orbit coupling.", "The remaining notes are on the crystal's structure and ground state.", "In our tests on oxides, the gap in r²SCAN with a U missed measured ones by 0.5 eV on average, and was about as often too wide as too narrow.", "r²SCAN+U can choose the wrong magnetic order, or give one to a crystal that really has none."], "structure": {"cell": {"a": 11.033, "b": 7.259, "c": 5.607, "beta": 101.28}, "sites": [["Ni", "4e", 0, 0.1122, 0.25], ["Au", "8f", 0.24, 0.362, 0.2387], ["Al", "4e", 0, 0.714, 0.25], ["O", "8f", 0.0697, 0.2929, 0.087], ["O", "8f", 0.0854, 0.0803, 0.6295], ["O", "8f", 0.1649, 0.3844, 0.7149]], "relaxed_in": "r²SCAN+U (U = 2.4 eV on Ni)", "starting_structure": "a calculated one from the Alexandria database"}, "values": {"mean_charges_e": {"Ni": 1.47, "Au": 1.22, "Al": 2.58, "O": -1.08}, "charges_of_unlike_sites_e": {"O1": -1.11, "O2": -1.1, "O3": -1.03}, "mean_basin_volumes_Å3": {"Ni": 8.0, "Au": 15.8, "Al": 3.7, "O": 11.2}}, "ground_state": {"method": "r²SCAN+U", "program": "our DFT code", "energy_above_hull_meV_per_atom": 133, "magnetic_order": "antiferromagnetic"}, "run_times": {"this_property": ["Our DFT code, r²SCAN+U single point with Bader charges (40 atoms, 96 k-points, spin-polarised): 2.2 min on 16 vCPUs (AMD EPYC)."]}}